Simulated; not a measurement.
{"formula": "BaRh4Si4", "space_group": "I4/m", "property": "optical response and colour of a metal", "method": {"name": "r²SCAN", "program": "dft", "known_error": "In our tests on 21 metals, its reflectance near 633 nm missed the measured one by 4 percentage points in the median, but by 19 to 28 in copper, TiN and AuAl₂, and in an earlier test by 38 in VN."}, "notes": ["The spectrum is that of independent particles, without local fields or spin–orbit coupling. The free electrons' damping isn't calculated, but taken as 0.1 eV. The transitions between bands are smeared by 0.1 eV, and their lifetimes, which would smooth peaks and dips, are left out.", "A reflectance is a flat surface's at normal incidence, and the colour is that of its mirror reflection in daylight. They and ε are means over polarisations. The film is free-standing and has that mean ε, and the sunlight is AM1.5G. The sphere is far smaller than the wavelength, and a value for a range is a mean over photon energy.", "The lowest plasmon is taken as the first energy at which ε₁ rises through zero with an ε₂ under 2, or under 5 if that zero is sharp. The strongest peak of energy loss can lie far higher. Over 8 eV ε₁ often grazes zero, so the plasmon can be many eV wide, and another zero could have counted. Its energy hasn't been tested against measurement."], "values": {"unscreened_plasma_energy_of_free_electrons_eV": 3.34, "least_unscreened_plasma_energy_over_polarisations_eV": 2.72, "polarisation_of_plasmon_and_onset": "along c", "lowest_plasmon_eV": 13.8, "interband_onset_eV": null, "reflectance_percent": {"450 nm": 47, "550 nm": 51, "633 nm": 54, "650 nm": 54}, "permittivity_at_633_nm": {"ε1": -1.5, "ε2": 17}, "interband_ε2": {"0.5 eV": 42, "0.75 eV": 40, "1 eV": 31, "1.25 eV": 26, "1.5 eV": 27, "2 eV": 16, "3 eV": 9.2, "5 eV": 6.7}, "plasmonic_quality_−ε1/ε2_at_633_nm": 0.09, "colour_CIELAB": {"L*": 77, "a*": 1, "b*": 5, "C*": 5}, "sunlight_absorbed_by_an_opaque_piece_percent": 45, "daylight_through_a_10_nm_film_percent": 30, "width_of_hyperbolic_range_eV": 0.0, "absorption_of_a_small_sphere_in_water_um2_per_um3": {"400 to 700 nm": 20, "700 to 1350 nm": 4.7}, "mean_interband_ε2_from_800_to_2500_nm": 33}, "structure": {"cell": {"a": 8.724, "c": 4.12}, "sites": [["Ba", "2a", 0, 0, 0], ["Rh", "8h", 0.1448, 0.4105, 0], ["Si", "8h", 0.2197, 0.666, 0]], "relaxed_in": "r²SCAN", "starting_structure": "a calculated one from the Alexandria database"}, "ground_state": {"method": "r²SCAN", "program": "dft", "energy_above_hull_meV_per_atom": 50, "magnetic_order": "none"}, "notes_on_the_results": {"notes": ["The free electrons' plasma energy is 3.34 eV (2.7 across c and 4.3 along c). The plasmon is given for light polarised along c, where the crystal conducts best. That polarisation's ε₁ first rises through zero at 3.46 eV, but with an ε₂ of 5.1 that is too damped to count as a plasmon. The lowest zero that is sharp, or has little loss, is the plasmon at 13.80 eV.", "For light polarised along c, the ε₂ of the transitions between bands is already over 1 at 0.3 eV, the lowest energy that is looked at, so no onset is given. A clear window, in which it stays under 1 just above the plasmon, is looked for only where the plasmon lies under 5 eV.", "At 633 nm, by axis, ε is 2.2 + 17i across c and −9.0 + 16i along c. Depending on the polarisation, it reflects 49% across c and 63% along c, a contrast of 14 points.", "The absorption of a small sphere of it in water has no strong, clear peak between 0.5 and 5 eV, but rises to 65 μm² per μm³ by 5 eV. The sphere's plasmon needs ε₁ near −3.5 and a small ε₂.", "From 1.75 eV to 3.46 eV, ε₁ is negative for one polarisation and positive for another, and that is the widest of several such stretches. But to count as hyperbolic it has to be larger in size than ε₂ in both, and no such range is 0.05 eV wide. Within that stretch it comes nearest at 3.00 eV, where ε is 3.0 + 11i across c and −2.7 + 6.3i along c."]}, "run_times": {"this_property": ["r²SCAN single point with independent-particle optics (9 atoms, 375 k-points, 120 bands, k·p interpolation between the k-points): 64 s on 4 vCPUs (AMD EPYC)."]}}